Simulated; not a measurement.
{"formula": "LiIn2CrF6", "space_group": "Fm-3m", "property": "effective masses", "method": {"name": "r²SCAN+U without spin–orbit coupling or phonons, as the bare bands' conductivity masses, averaged over each edge's carriers at 300 K", "program": "The DFT code and BoltzTraP2 26.3.1", "known_error": "We have no test on magnets, whose masses depend strongly on the functional and the U."}, "notes": ["The distance to the next band is the least at one k-point, among the states within 0.1 eV of the edge.", "A density-of-states mass is that of one band with both spins which would hold as many carriers.", "Spin–orbit coupling on its heavy atoms can change the masses markedly.", "The moments are held in their order, which a real crystal may have lost at 300 K. Another order, even of nearly the same energy, can halve or double a heavy mass.", "These masses can depend strongly on the U, and with the same U two codes differed by a quarter in one of our tests. Real carriers in such a crystal may hop as small polarons, which are left out.", "The remaining notes are on the crystal's structure and ground state.", "In our tests on five chlorides and bromides, the gap in r²SCAN with a U was up to 1.5 eV too narrow. We have tested no fluoride, whose gap may be several eV too narrow.", "r²SCAN+U can choose the wrong magnetic order, or give one to a crystal that really has none."], "caution": "The crystal's structure or ground state is in some doubt; see the notes after the results.", "values": {"electron_mass_mₑ": 1.3, "electron_density_of_states_mass_mₑ": 1.6, "effective_density_of_conduction_states_at_300_K_per_cm3": 5.3e+19, "conduction_bottom_at": "X", "distance_to_the_next_conduction_band_of_its_spin_eV": 0.41, "distance_to_the_conduction_bottom_of_the_other_spin_eV": 0.74, "hole_mass_mₑ": 1.6, "hole_density_of_states_mass_mₑ": 2.2, "effective_density_of_valence_states_at_300_K_per_cm3": 8.5e+19, "valence_top_at": "X", "distance_to_the_next_valence_band_of_its_spin_eV": 0.19, "distance_to_the_valence_top_of_the_other_spin_eV": 0.13}, "structure": {"cell": {"a": 8.195}, "sites": [["Li", "4a", 0, 0, 0], ["In", "8c", 0.25, 0.25, 0.25], ["Cr", "4b", 0.5, 0.5, 0.5], ["F", "24e", 0.2641, 0, 0]], "relaxed_in": "r²SCAN+U (U = 1 eV on Cr)", "starting_structure": "a calculated one from the Alexandria database"}, "ground_state": {"method": "r²SCAN+U", "program": "dft", "energy_above_hull_meV_per_atom": 61, "magnetic_order": "ferromagnetic", "kind_of_order_is_decided_in_this_method": false}, "notes_on_the_results": {"notes": ["The remaining notes are on the crystal's structure and ground state.", "The magnetic order is undecided, since the lowest states are too close to rank with confidence.", "The gap depends on the order: in r²SCAN+U and on the same k-points, another state, with opposed spins and no net moment, has a gap that is 0.15 eV wider."]}, "run_times": {"this_property": ["r²SCAN+U single point with band energies, 2 runs (10 atoms, 432 k-points, spin-polarised): 17 s (bands at 28 k-points) and 22 s (bands at 20 k-points) on 4 vCPUs (Intel Xeon).", "r²SCAN+U single point with band energies, 4 runs (10 atoms, 432 k-points, spin-polarised): from 9 s (bands at 89 k-points) to 18 s (bands at 320 k-points) on 16 vCPUs, summing to 52 s.", "BoltzTraP2, band interpolation and Boltzmann transport (10 atoms, 6 bands, 318 irreducible k-points): 10 s on 4 vCPUs (AMD EPYC).", "Together these used 17 vCPU-minutes."]}}